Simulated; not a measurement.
{"formula": "CaMgSi2O6", "space_group": "C2/c", "property": "point defect", "of": {"defect": "Mg on Ca's site"}, "method": {"name": "HSE06 supercell at one k-point, with the atoms held where r²SCAN left them after a search in PBEsol, and corrected for its size", "program": "VASP 6.6.1, with our DFT code for the band gap and the permittivities, and pydefect 0.10.1 for the correction"}, "notes": ["Charges from +2 to −2 were calculated, in a supercell of 60 atoms whose images lie 9.6 Å apart. There, at one mean-value k-point, away from Γ, VASP relaxed 17 defect structures with PBEsol, and then, with r²SCAN, the best at each charge that the defect held. A relaxation stops, often at its first step in the second functional, once it is predicted to gain under 4 meV more in the first or 8 meV in the second, and that gain is counted. One that runs out of steps may have up to 50 meV left. The size correction (after Kumagai and Oba) uses a static permittivity of 6.0 to 7.0 by axis.", "An electron that might trap itself beside it wasn't sought.", "The remaining notes are on the crystal's structure and ground state.", "The gap in r²SCAN is typically 20 to 30% too narrow, by our tests."], "caution": "Some of these results are doubtful; see the notes after them.", "values": {"stable_charges": null, "transition_levels": null}, "structure": {"cell": {"a": 10.012, "b": 9.699, "c": 5.505, "beta": 110.84}, "sites": [["Ca", "4e", 0, 0.107, 0.25], ["Mg", "4e", 0, 0.7601, 0.25], ["Si", "8f", 0.1996, 0.417, 0.1987], ["O", "8f", 0.1143, 0.2751, 0.1114], ["O", "8f", 0.1272, 0.096, 0.6861], ["O", "8f", 0.1547, 0.4882, 0.4315]], "relaxed_in": "r²SCAN", "starting_structure": "a calculated one from the Materials Project"}, "ground_state": {"method": "r²SCAN", "program": "our DFT code", "energy_above_hull_meV_per_atom": 80, "magnetic_order": "none"}, "notes_on_the_results": {"notes": ["VASP then ran HSE06 on two of the defect's structures and on the perfect cell, with the atoms held. Those are the states that were stable in r²SCAN or might become so, and the hybrid hasn't tested any other charge. The valence-band top is the perfect cell's highest level, moved by r²SCAN's step from its k-point to the true top, and the gap of 6.5 eV is HSE06's by our DFT code.", "Its levels in HSE06 aren't settled, since the study in r²SCAN, with self-interaction taken out, traps a hole on it, and the hybrid binds it less than that study does, and by under 0.6 eV if at all, on a structure from that study.", "Counting from the valence-band top, the study from r²SCAN's energies, in the same gap, has (+1/0) at 1.13 eV. That study's energy at a charge of +1 isn't plain r²SCAN's, whose self-interaction tends to spread a carrier. The trapped hole's energy is taken from its orbital, as calculated in the same structure without that carrier. Not all of that study's levels are settled.", "These further numbers aren't settled. By HSE06's own states, at +1 and 0, (+1/0) lies 0.13 eV above the valence-band top.", "The remaining notes are on the crystal's structure and ground state.", "The crystal lies 80 meV per atom above another structure of this formula, a measured one (COD 1000007) in space group C2/c too but with its atoms arranged differently."], "on_the_method": {"known_error": "This sort of defect wasn't checked systematically, but donors' levels deeper than 0.1 eV were 0.3 eV from measured ones on average, and anion vacancies' 0.5 eV."}}, "run_times": {"this_property": ["Our DFT code, r²SCAN single point (20 atoms, 36 k-points): 12 s on 4 vCPUs (AMD EPYC).", "Our DFT code, HSE06 single point with band energies (20 atoms, 24 k-points, bands at 1 k-point): 49 s on 16 vCPUs (AMD EPYC).", "Our DFT code, r²SCAN single point with band energies (20 atoms, 75 k-points, bands at 4 k-points): 17 s on 4 vCPUs (AMD EPYC).", "Our DFT code, r²SCAN DFPT Γ-point phonons, permittivity and Born charges with their ground state (20 atoms, 36 k-points, further k-points of its own for the field's response): 26 s on 16 vCPUs (AMD EPYC).", "pydefect, finite-size charge corrections, 19 runs: 2 to 3 s each on 4 vCPUs (AMD EPYC), summing to 48 s.", "Its runs, timed or not, include those on the perfect crystal, and the semilocal search for the defect's structures."]}}